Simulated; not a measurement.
{"formula": "Y6CuAl2", "space_group": "P4_2/mnm", "property": "relaxed structure and formation energy", "method": {"name": "r²SCAN", "program": "dft", "known_error": "On alloys and other crystals with few anions or none in our tests, it missed measured formation enthalpies by 0.05 eV per atom and volumes by 1.5% on average. Its competing phases and elements may have used any of our builds. Put on one zero, their energies agreed within 0.13 meV per atom in nine of ten, but about one magnetic run in fifty ended in another state."}, "notes": ["A learned potential took the relaxation's first steps, and DFT finished it. No distortion of lower symmetry was looked for, except any that an order of spins or orbitals brings, so the crystal may be unstable against one.", "The hull is built from a list of measured and predicted phases of these elements, in the same method. Most of those were relaxed by a learned potential and then loosely by DFT, which in a few left the potential's cell as it was.", "In our tests the cohesive energies of 22 transition metals missed by 0.4 eV per atom on average, and a compound carries its elements' errors in proportion.", "The states at the Fermi level are averaged over about 0.1 eV.", "A label such as Y1 counts that element's sites, in the structure's order.", "The formation energy is relative to hcp Y (ferromagnetic in r²SCAN, unlike the real metal; the moments lower that metal by about 40 meV per Y atom), fcc Cu and fcc Al.", "Our list of phases has no other structure of this formula, so none was compared."], "values": {"formation_energy_eV_per_atom": -0.232, "energy_above_hull_meV_per_atom": 45, "cohesive_energy_eV_per_atom": 4.21, "band_gap_eV": 0.0, "states_at_fermi_level_per_eV_per_atom": 0.91, "unenhanced_sommerfeld_coefficient_mJ_per_K2_per_mol_of_atoms": 2.15, "density_g_per_cm3": 4.57, "volume_Å3_per_atom": 26.29, "magnetic_order": "none", "dimensions_of_bonding": 3, "is_polar": false, "nearest_neighbours_Å": {"Y–Cu": 2.96, "Y–Al": 3.13}, "neighbours": {"Y1": "2 Cu at 2.96 Å, 7 Y (1 at 3.21, 4 at 3.39 and 2 at 3.55 Å) and 4 Al (2 at 3.27 and 2 at 3.48 Å)", "Y2": "1 Cu at 2.96 Å, 3 Al (1 at 3.13 and 2 at 3.18 Å) and 9 Y at 3.39 to 3.88 Å", "Cu": "8 Y at 2.96 Å [cube]", "Al": "10 Y at 3.13 to 3.48 Å"}, "shortest_distances_of_other_pairs_Å": {"Cu–Al": 3.79}, "lowest_mixture_of_other_formulas": [{"formula": "Y2Al", "space_group": "Pnma", "share_of_atoms": 0.667, "formation_energy_eV_per_atom": -0.336, "structure_is_from": "the Materials Project"}, {"formula": "YCu", "space_group": "Pnma", "share_of_atoms": 0.222, "formation_energy_eV_per_atom": -0.242, "structure_is_from": "the Materials Project"}, {"formula": "Y", "share_of_atoms": 0.111}], "energy_above_that_mixture_meV_per_atom": 45}, "structure": {"cell": {"a": 9.742, "c": 4.987}, "sites": [["Y", "4f", 0.3837, 0.3837, 0], ["Y", "8i", 0.0281, 0.3028, 0], ["Cu", "2a", 0, 0, 0], ["Al", "4g", 0.293, 0.707, 0]], "relaxed_in": "r²SCAN", "before_relaxation": {"source": "a calculated one from the Alexandria database", "space_group": "P4_2/mnm", "cell": {"a": 9.739, "c": 4.987}, "sites": [["Y", "4f", 0.3817, 0.3817, 0], ["Y", "8i", 0.0291, 0.3066, 0], ["Cu", "2a", 0, 0, 0], ["Al", "4g", 0.2934, 0.7066, 0]]}}, "notes_on_the_results": {"notes": ["The relaxed crystal is itself among the listed phases, one from Alexandria.", "No lower state came from starting with parallel or opposed spins. The first, coarse run had moments, which died in the relaxation."]}, "run_times": {"relaxation_and_ground_state": ["The learned potential PET-MAD, first guess at the structure, which DFT may not use (18 atoms): 12 s on 4 vCPUs (Intel Xeon).", "r²SCAN single point, 7 runs (18 atoms): from 16 s (72 k-points, light settings) to 62 s (24 k-points, spin-polarised) on 4 vCPUs (AMD EPYC), summing to 5.5 min.", "r²SCAN single point, 9 runs (18 atoms): from 13 s to 24 s (both of those: 72 k-points, spin-polarised, light settings) on 16 vCPUs (AMD EPYC), summing to 2.6 min.", "r²SCAN relaxation, 2 runs (18 atoms, 80 k-points, spin-polarised, 5 steps): 35 to 44 s each on 16 vCPUs (AMD EPYC).", "r²SCAN single point with band energies (18 atoms, 90 k-points, bands at 72 k-points): 23 s on 16 vCPUs (AMD EPYC).", "Together these used 92 vCPU-minutes."]}}